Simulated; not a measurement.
{"material": "amorphous Si₆₇Ge₂₆Al₇ oxide", "family": "silicate glasses and oxynitrides", "design": {"base": "Si", "second": "Al", "second_percent": 7, "third": "Ge", "third_percent": 26, "fourth": null, "fourth_percent": 0, "nitrogen": 0}, "nominal_atomic_percent": {"Al": 2.36, "Ge": 8.77, "O": 66.27, "Si": 22.6}, "method": "One cell of this glass, which learned potentials quenched from the melt and DFT then relaxed. One cell's values scatter about the glass's. Springs kept the hot anions from pairing. So fast a quench leaves more disorder than a real glass has, and the composition may really crystallise or unmix. VASP then calculated the cells in r²SCAN+rVV10 at one k-point, without spin. A cell counts as relaxed if no force is over 0.15 eV/Å. A learned potential proposes how the ions follow a strain or a field, and directions in which it slides are pinned. That can leave one cell's modulus a fifth too high. The moduli are Voigt's averages, an upper bound. Neighbours are counted within 1.32 times the cation's usual distance to its three nearest anions, and their means are over the cations. The mean bond length averages each kind of bond's median. The formation energy is from the elements' crystals and molecules, whose runs had their own cutoff and k-meshes, with no correction. The electrons' responses are plain r²SCAN's. The spectrum is of independent electrons on a finer mesh, with the empty bands raised by HSE06's shift. Tauc's line is fitted where α is 30,000 to 100,000 per cm, and no gap is given where it ends well below the cells' lowest transitions. The index is at 633 nm, from ε∞ in a finite field, with that spectrum's dispersion.", "check_against_measurements": {"summary": "Against measurements on dense films and bulk glasses of oxides and oxynitrides, this method's mean error, and its root-mean-square error in a change, were: density 1% low and 5% (45 cases); Young's modulus 18% low and 21% (29 cases); index 1% high and 3% (34 cases); dielectric constant κ 3% low and 37% (76 cases); Tauc gap 13% low and 23% (31 cases, and 1 with no value). Over amorphous materials of all sorts, they were 1% high and 2% for 50 bond lengths, and 1% high and 13% for 53 coordination numbers. No formation energy or thermal conductivity was compared.", "properties": {"density": {"bar": "met", "least_change_taken_as_resolved": "12%"}, "Young's modulus": {"bar": "missed, with an error in a change of 21% (23% among films), against a bar of 11% and 64% for predicting no change", "least_change_taken_as_resolved": "26%"}, "refractive index": {"bar": "missed, with an error in a change of 4.1% among films, against a bar of 3.5% and 19% for predicting no change", "least_change_taken_as_resolved": "7%"}, "dielectric constant κ": {"bar": "missed, with an error in a change of 37% (45% among films), against a bar of 15% and 90% for predicting no change", "least_change_taken_as_resolved": "45%"}, "Tauc gap": {"bar": "missed, with an error in a change of 23%, against a bar of 9% and 39% for predicting no change", "least_change_taken_as_resolved": "26%"}, "mean bond length": {"bar": "missed, with an error in a change of 2.7% among films, against a bar of 2% and 22% for predicting no change", "least_change_taken_as_resolved": "4%"}, "mean coordination number": {"bar": "missed, with an error in a change of 13% (15% among films), against a bar of 10% and 69% for predicting no change", "least_change_taken_as_resolved": "17%"}}}, "atoms_in_the_cell": {"Al": 2, "Ge": 9, "O": 67, "Si": 23}, "density_g_per_cm3": 2.558, "youngs_modulus_gpa": 60.125, "mean_coordination": 4.0, "mean_bond_length_angstrom": 1.66, "formation_energy_ev_per_atom": -2.655, "bulk_modulus_gpa": 36.479, "shear_modulus_gpa": 24.535, "failures": [], "structure_from_the_learned_potential": {"cubic_cell_side_angstrom": 11.653, "positions_angstrom": {"Al": [[0.394, 3.87, 3.768], [0.678, 3.133, 1.082]], "Ge": [[11.614, 11.444, 4.296], [7.697, 5.602, 8.806], [3.76, 7.636, 3.528], [4.7, 10.631, 4.048], [4.466, 0.108, 9.628], [10.183, 6.429, 7.0], [5.181, 8.303, 1.046], [9.805, 7.403, 2.429], [3.964, 0.527, 6.519]], "O": [[2.567, 5.426, 6.469], [3.631, 10.892, 5.398], [8.309, 2.343, 9.938], [1.999, 8.715, 10.414], [4.325, 8.147, 9.368], [8.684, 7.077, 3.731], [9.879, 5.933, 1.445], [2.824, 6.235, 10.579], [9.231, 6.313, 8.438], [6.254, 10.071, 4.595], [1.425, 10.501, 0.614], [0.627, 1.477, 0.658], [11.638, 11.454, 2.573], [3.881, 9.337, 0.503], [8.195, 10.773, 2.871], [4.808, 7.095, 2.241], [10.944, 3.58, 2.212], [4.169, 2.721, 2.728], [2.126, 7.353, 8.163], [1.682, 3.436, 2.589], [0.118, 5.87, 7.394], [4.245, 6.966, 5.073], [3.359, 4.977, 1.368], [9.551, 1.481, 7.778], [10.386, 0.74, 5.192], [7.13, 3.033, 5.51], [7.027, 1.438, 7.647], [4.401, 11.304, 7.958], [4.343, 1.524, 0.511], [1.306, 4.245, 11.58], [3.862, 3.867, 10.804], [6.459, 9.246, 1.748], [5.014, 0.229, 2.851], [10.233, 8.115, 6.624], [7.086, 5.581, 5.115], [4.722, 1.827, 9.625], [11.309, 7.895, 3.147], [6.93, 9.104, 9.695], [9.126, 8.68, 1.494], [4.989, 4.587, 6.183], [0.725, 3.041, 5.226], [7.237, 4.444, 7.608], [5.805, 11.206, 10.591], [3.392, 4.776, 4.051], [2.131, 7.211, 3.112], [8.766, 3.564, 0.728], [6.389, 6.724, 8.819], [3.82, 9.351, 3.289], [1.427, 0.559, 4.815], [8.775, 4.467, 3.33], [6.315, 3.077, 11.458], [11.373, 9.849, 4.95], [0.234, 5.538, 3.973], [9.603, 5.454, 5.675], [0.36, 1.207, 7.159], [5.295, 1.282, 5.713], [3.033, 11.165, 10.38], [8.154, 11.443, 9.332], [1.152, 7.44, 5.54], [8.038, 10.541, 0.119], [7.729, 0.515, 5.155], [10.318, 10.701, 7.188], [2.545, 0.603, 2.197], [5.835, 7.393, 11.362], [8.743, 9.754, 5.252], [7.886, 4.913, 10.374], [2.8, 1.826, 6.61]], "Si": [[2.604, 9.914, 11.324], [1.495, 6.565, 6.892], [6.843, 1.535, 6.031], [8.246, 1.281, 8.709], [10.157, 9.581, 6.013], [7.828, 3.444, 11.036], [4.019, 1.239, 2.072], [7.96, 9.814, 1.567], [1.141, 0.192, 1.476], [3.824, 5.43, 5.467], [4.823, 2.605, 11.043], [2.813, 7.561, 9.617], [8.55, 5.64, 4.451], [0.779, 7.039, 3.979], [1.316, 1.736, 5.948], [2.787, 4.874, 11.47], [9.531, 4.402, 1.893], [3.225, 4.02, 2.657], [5.866, 7.875, 9.811], [10.538, 0.627, 6.844], [7.733, 10.711, 4.442], [6.59, 4.422, 6.127], [7.261, 10.56, 10.344]]}}, "structure_relaxed_by_dft": {"cubic_cell_side_angstrom": 11.633, "positions_angstrom": {"Al": [[0.387, 3.863, 3.758], [0.672, 3.136, 1.078]], "Ge": [[11.606, 11.436, 4.296], [7.677, 5.599, 8.793], [3.763, 7.604, 3.53], [4.701, 10.606, 4.034], [4.456, 0.104, 9.613], [10.167, 6.412, 6.992], [5.172, 8.282, 1.05], [9.795, 7.392, 2.419], [3.956, 0.511, 6.502]], "O": [[2.56, 5.398, 6.468], [3.622, 10.851, 5.384], [8.271, 2.353, 9.912], [1.978, 8.705, 10.393], [4.314, 8.162, 9.354], [8.674, 7.071, 3.727], [9.87, 5.916, 1.441], [2.834, 6.243, 10.566], [9.21, 6.314, 8.431], [6.251, 10.041, 4.59], [1.412, 10.476, 0.624], [0.645, 1.483, 0.649], [11.609, 11.465, 2.573], [3.865, 9.309, 0.503], [8.189, 10.758, 2.865], [4.819, 7.061, 2.246], [10.922, 3.568, 2.214], [4.162, 2.709, 2.726], [2.126, 7.343, 8.144], [1.675, 3.43, 2.583], [0.121, 5.846, 7.387], [4.239, 6.947, 5.087], [3.356, 4.973, 1.37], [9.524, 1.497, 7.755], [10.375, 0.753, 5.184], [7.12, 3.022, 5.492], [6.994, 1.434, 7.628], [4.392, 11.268, 7.942], [4.317, 1.518, 0.498], [1.293, 4.265, 11.571], [3.84, 3.863, 10.784], [6.445, 9.24, 1.739], [5.021, 0.218, 2.831], [10.239, 8.096, 6.614], [7.066, 5.575, 5.114], [4.711, 1.826, 9.595], [11.294, 7.896, 3.142], [6.923, 9.092, 9.679], [9.109, 8.663, 1.48], [4.979, 4.557, 6.187], [0.734, 3.055, 5.224], [7.23, 4.427, 7.601], [5.8, 11.194, 10.576], [3.39, 4.767, 4.049], [2.133, 7.19, 3.102], [8.746, 3.556, 0.724], [6.362, 6.716, 8.791], [3.826, 9.32, 3.271], [1.44, 0.574, 4.813], [8.749, 4.46, 3.327], [6.289, 3.073, 11.447], [11.381, 9.837, 4.949], [0.22, 5.531, 3.955], [9.585, 5.433, 5.669], [0.366, 1.213, 7.155], [5.284, 1.253, 5.674], [3.024, 11.15, 10.376], [8.144, 11.431, 9.305], [1.155, 7.421, 5.531], [8.032, 10.537, 0.116], [7.727, 0.502, 5.154], [10.303, 10.69, 7.178], [2.543, 0.591, 2.205], [5.826, 7.374, 11.339], [8.745, 9.724, 5.236], [7.852, 4.921, 10.369], [2.811, 1.828, 6.608]], "Si": [[2.588, 9.894, 11.312], [1.494, 6.544, 6.882], [6.828, 1.524, 6.008], [8.22, 1.289, 8.686], [10.157, 9.563, 6.004], [7.799, 3.447, 11.021], [4.016, 1.228, 2.064], [7.951, 9.803, 1.56], [1.138, 0.195, 1.474], [3.82, 5.408, 5.471], [4.802, 2.602, 11.016], [2.805, 7.562, 9.597], [8.53, 5.635, 4.446], [0.777, 7.029, 3.969], [1.324, 1.749, 5.948], [2.779, 4.882, 11.453], [9.509, 4.389, 1.892], [3.221, 4.011, 2.657], [5.852, 7.87, 9.79], [10.521, 0.636, 6.838], [7.731, 10.682, 4.434], [6.58, 4.406, 6.121], [7.258, 10.549, 10.325]]}}, "run_times": ["melt and quench on the learned potential PET-MAD-S 1.6 (with VASP's single points, to correct its pressure), 6 runs (100 to 101 atoms): 7,883 to 13,337 s each on 4 vCPUs (AMD EPYC).", "r²SCAN+rVV10 relaxation in VASP, 6 runs (100 to 101 atoms): 279 to 1,707 s each on 16 vCPUs (AMD EPYC, Intel Xeon).", "r²SCAN response to a field in VASP, 4 runs (100 to 101 atoms): 883 to 4,598 s each on 16 vCPUs (AMD EPYC).", "r²SCAN response to a field in VASP (again, by damped steps, as the Born charges had missed their sum rule), 4 runs (100 to 101 atoms): 1,575 to 2,971 s each on 16 vCPUs (AMD EPYC).", "r²SCAN+rVV10 force constants in VASP, 4 runs (100 to 101 atoms): 1,166 to 1,774 s each on 16 vCPUs (AMD EPYC).", "r²SCAN+rVV10 elastic constants in VASP, 6 runs (100 to 101 atoms): 966 to 3,306 s each on 16 vCPUs (AMD EPYC, Intel Xeon).", "HSE06 levels in VASP, 4 runs (100 to 101 atoms): 202 to 251 s each on 16 vCPUs (AMD EPYC, Intel Xeon).", "r²SCAN optical spectrum in VASP, 4 runs (100 to 101 atoms): 331 to 865 s each on 16 vCPUs (AMD EPYC, Intel Xeon)."]}